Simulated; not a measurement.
{"film": "amorphous In–Ga–Zn oxide (In:Ga:Zn = 10:1:1)", "defect": "an oxygen vacancy", "method": "Plane-wave PAW DFT in VASP 6.6.1, with the potentials In_d, Ga_d_GW, Zn, O and H, at 450 eV, in a periodic amorphous cell of about 72 metal atoms, made self-consistent at the one k-point (¼, ¼, ¼). Each run begins with a rough one in PBEsol, which in a charged cell gives a BRMIX warning, as it starts from neutral atoms. Every run is a single point at a structure that r²SCAN relaxed in our DFT code, in a cell that a learned potential had quenched. A defect's structure is a minimum from a search about one site. It needn't be the lowest there, nor its charge the stable one. The cell has one defect for about 100 O, and a uniform background cancels any charge. Its O are matched to the perfect film's by the least movement, which also names any vacant site, and a distance from the defect is from the nearest of that site and its H. The O K edge is the absorption of X-rays by one O's 1s electron, in the dipole approximation, as the mean of three polarisations. The cell is made self-consistent, without spin, with a whole 1s electron or half of one taken from that O and from the cell, in the meta-GGA r²SCAN or LAK. With that density held, the empty levels are found at four special k-points. A line's energy is its level, plus the cost in total energy of the whole hole in the same functional, plus one constant for each method, which puts crystalline ZnO's highest peak at 537.6 eV, the median of seven published spectra, which span 1.1 eV. Lines are Gaussians, 1 eV wide at half height, and there are no vibrations or excitations of a second electron. Everything is for 528 to 548 eV. The edge is where the cross-section first reaches 0.25 Mb, the mean energy is weighted by it, and a peak is a maximum that stands out by 3% of the highest. An initial-state shift is the depth of r²SCAN's 1s level with no hole, less the mean in the perfect cell. For that, the levels of the half of the atoms that lie furthest from the defect are aligned with the perfect cell's. The O is the hydroxyl's, or at a vacancy the one within 4 Å whose level the vacancy changes most, up or down. It's compared with the O at the same site of the perfect film. A film's spectrum would be the mean over all its O. In, Ga and Zn count as bonded to O within 2.65, 2.35 and 2.5 Å, and to H within 2.45, 2.2 and 2.25, and H to O within 1.3.", "film's_making": "The film is modelled by 7 cubic, periodic and stoichiometric cells of 177 atoms, with no surface and no hydrogen of their own. A learned potential cooled each from a melt, at 30 K/ps from 1,900 to 700 K, at no pressure. Most compositions were cooled more slowly, but those like this one then tend to crystallise. 1 more of this film's cells was dropped for beginning to crystallise. r²SCAN relaxed the cells to zero pressure, though a cube keeps a shear stress of about 1 GPa, and aged them: it put a vacancy (neutral, and +2) or a proton at each O, or a hydride beside each metal atom, relaxed, undid that and relaxed again, and kept any form that was over 0.04 eV lower with no O–O or metal–metal bond. A wider search can still find lower ones. A sputtered or ALD film isn't made so, and its structure may differ.", "known_errors": "At three sites in r²SCAN with a whole hole, a 3×3×3 mesh in place of the four k-points changed the cross-section by 1% on average, and moved the edge and peaks by at most 0.1 eV, though a faint peak can come or go. No larger cell was tried, and no second code has repeated a spectrum.", "lab_check": "Six measured peaks of crystalline β-Ga₂O₃, In₂O₃ and Mg(OH)₂ were compared with our nearest ones. On the scale that we had fixed beforehand, from the highest peaks of ZnO and MgO, r²SCAN's with a whole hole were 1.0 eV off on average, or 30% of the peaks' spacing, which misses our bar of 15%. That matched different peaks of MgO, so after seeing the spectra we set the scale here on ZnO alone. On it the miss is 0.5 eV (15%) with a whole hole in either functional, which is no fresh test. Half a hole does as well on the oxides, but gives no separate first peak in the hydroxide. The heights weren't checked, and we found no measured spectrum of a film like these or of a defect.", "series": "O K edges: oxygen vacancies in amorphous In–Ga–Zn oxide (In:Ga:Zn = 10:1:1)", "cell": {"name": "cell 3, site 85", "atoms_with_no_defect": "In60 Ga6 Zn6 O105", "side_Å": 13.24, "film's_density_g/cm³": 6.57}, "charge": "0", "metals_about_the_vacant_site_in_the_perfect_film": "In3", "atoms_within_4_Å_of_the_defect_or_described_below,_by_their_numbers_in_this_cell,_xyz_in_Å": "the vacant site: 0.00 0.00 0.00; In 28: 1.07 0.63 0.89; In 18: -0.86 1.15 -1.18; O 105: 0.32 -0.82 2.29; In 3: 0.69 -1.87 -1.73; O 132: 0.04 -0.20 -2.79; O 175: -2.60 -1.18 0.43; In 5: -1.85 -0.51 2.28; O 152: 1.78 -2.43 -0.04; O 88: -1.62 2.83 -0.17; O 118: 0.53 2.44 -2.13; O 94: 0.92 2.53 1.89; O 79: 3.13 0.16 1.03; O 171: -2.54 0.36 -2.26; O 114: -1.31 -2.52 -1.96; O 96: 2.64 -0.92 -2.08; In 14: 1.02 -2.83 1.85; In 41: 1.85 0.77 -3.30; Zn 71: -3.75 -0.48 -0.99", "about_this_form": ["The perfect film here is a lower form of the cell, to which the search for this defect led."], "O": "atom 105", "is": "the most changed O within 4 Å", "neighbours_(and_how_many_O_each_metal_has)": "In at 2.15 Å (3 O), In at 2.17 Å (5 O), In at 2.19 Å (5 O), In at 2.37 Å (6 O)", "from_the_defect_Å": 2.45, "in_the_perfect_film": "In at 2.13 Å (5 O), In at 2.14 Å (5 O), In at 2.16 Å (5 O), In at 2.22 Å (6 O)", "moved_from_there_Å": 0.34, "initial-state_shift_in_r²SCAN_eV": 0.4, "of_which_the_change_from_the_perfect_film_eV": 0.41, "absorption_in_the_perfect_film": {"cross-section_in_Mb_at_every_0.5_eV_from_528_eV": {"r²SCAN, whole hole": "0.00 0.00 0.00 0.00 0.01 0.05 0.12 0.24 0.46 0.71 0.93 0.98 0.79 0.58 0.52 0.59 0.68 0.66 0.59 0.53 0.54 0.61 0.64 0.64 0.65 0.63 0.61 0.57 0.55 0.52 0.43 0.36 0.35 0.35 0.38 0.43 0.44 0.41 0.37 0.34 0.34", "r²SCAN, half a hole": "0.00 0.00 0.00 0.01 0.04 0.09 0.18 0.32 0.51 0.75 0.97 1.01 0.82 0.65 0.66 0.74 0.78 0.75 0.65 0.61 0.68 0.73 0.74 0.77 0.76 0.73 0.71 0.72 0.72 0.61 0.50 0.44 0.41 0.43 0.47 0.50 0.50 0.47 0.43 0.41 0.39", "LAK, whole hole": "0.00 0.00 0.00 0.00 0.02 0.06 0.13 0.26 0.47 0.69 0.87 0.91 0.75 0.58 0.55 0.61 0.66 0.62 0.56 0.52 0.52 0.57 0.59 0.59 0.60 0.60 0.58 0.56 0.54 0.52 0.44 0.37 0.34 0.34 0.37 0.42 0.43 0.40 0.36 0.34 0.34"}, "peaks_in_eV_(and_Mb)": {"r²SCAN, whole hole": "533.3 (0.99), 536.1 (0.68), 540.0 (0.65), 545.8 (0.44)", "r²SCAN, half a hole": "533.3 (1.02), 536.0 (0.78), 539.7 (0.78), 545.8 (0.50)", "LAK, whole hole": "533.3 (0.92), 536.0 (0.66), 540.2 (0.60), 545.8 (0.43)"}, "edge_eV": {"r²SCAN, whole hole": 531.52, "r²SCAN, half a hole": 531.28, "LAK, whole hole": 531.47}, "mean_energy_eV": {"r²SCAN, whole hole": 538.7, "r²SCAN, half a hole": 538.79, "LAK, whole hole": 538.7}}, "absorption_with_the_defect": {"cross-section_in_Mb_at_every_0.5_eV_from_528_eV": {"r²SCAN, whole hole": "0.00 0.00 0.00 0.00 0.01 0.05 0.15 0.36 0.57 0.72 0.92 1.05 0.96 0.82 0.76 0.69 0.56 0.49 0.53 0.59 0.63 0.65 0.62 0.60 0.56 0.47 0.39 0.35 0.35 0.33 0.29 0.26 0.25 0.27 0.32 0.37 0.39 0.38 0.39 0.38 0.36", "r²SCAN, half a hole": "0.00 0.00 0.00 0.02 0.05 0.11 0.26 0.47 0.58 0.77 1.07 1.14 0.96 0.91 0.99 0.85 0.66 0.62 0.69 0.74 0.80 0.81 0.80 0.78 0.67 0.55 0.47 0.45 0.41 0.36 0.32 0.30 0.30 0.35 0.40 0.41 0.41 0.43 0.42 0.39 0.38", "LAK, whole hole": "0.00 0.00 0.00 0.00 0.01 0.06 0.18 0.39 0.55 0.69 0.92 1.04 0.94 0.80 0.74 0.67 0.54 0.47 0.50 0.56 0.60 0.61 0.58 0.56 0.53 0.45 0.37 0.34 0.34 0.33 0.29 0.26 0.25 0.27 0.32 0.36 0.38 0.38 0.39 0.38 0.36"}, "peaks_in_eV_(and_Mb)": {"r²SCAN, whole hole": "533.5 (1.05), 538.4 (0.65), 547.0 (0.39)", "r²SCAN, half a hole": "533.3 (1.16), 535.0 (0.99), 538.2 (0.82), 546.6 (0.43)", "LAK, whole hole": "533.5 (1.04), 538.4 (0.61)"}, "edge_eV": {"r²SCAN, whole hole": 531.27, "r²SCAN, half a hole": 530.97, "LAK, whole hole": 531.19}, "mean_energy_eV": {"r²SCAN, whole hole": 538.11, "r²SCAN, half a hole": 538.05, "LAK, whole hole": 538.1}}, "change_from_the_perfect_film_eV": {"edge": {"r²SCAN, whole hole": -0.26, "r²SCAN, half a hole": -0.31, "LAK, whole hole": -0.29}, "mean energy": {"r²SCAN, whole hole": -0.59, "r²SCAN, half a hole": -0.74, "LAK, whole hole": -0.6}}, "run_times": ["r²SCAN ground state, with core levels and field gradients, in VASP, 2 runs (176 to 177 atoms): 648 to 953 s each on 16 vCPUs (Intel Xeon).", "r²SCAN single point with a core hole, and its absorption at that density, in VASP, 2 runs (176 to 177 atoms): 2,230 to 3,448 s each on 16 vCPUs (AMD EPYC, Intel Xeon).", "r²SCAN single point with half a core hole, and its absorption at that density, in VASP, 2 runs (176 to 177 atoms): 1,391 to 2,427 s each on 16 vCPUs (AMD EPYC).", "LAK single point with a core hole, and its absorption at that density, in VASP, 2 runs (176 to 177 atoms): 2,677 to 2,751 s each on 16 vCPUs (AMD EPYC).", "LAK ground state, with core levels and field gradients, in VASP, 2 runs (176 to 177 atoms): 871 to 1,011 s each on 16 vCPUs (Intel Xeon)."]}